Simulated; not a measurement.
{"material": "amorphous Ta₂Zr₂O₉ on Ge₇Sn", "family": "amorphous insulators on silicon, germanium and other cubic channels", "design": {"channel": "Ge7Sn", "host": "Ta", "guest": "Zr", "share": 0.5, "nitrogen": 0}, "what": "one periodic stack of amorphous Ta₂Zr₂O₉ and Ge₇Sn(001), with two interfaces", "formula": "Sn12Ta20Zr20Ge76O106", "method": "A stack is periodic, with two abrupt interfaces on Ge₇Sn(001), and has no native oxide, interlayer, hydrogen or fixed charge. The insulator has just enough extra anions to take the electrons of the faces' cut bonds. The channel is an unstrained, ordered cell of eight atoms, and not a random alloy. The insulator was melted and quenched between the faces by the learned potential PET-MAD, with every mass set to 25 u, under restraints that keep the channel whole, its back bonds free of anions, the anions apart and the film unpolarised. Then r²SCAN relaxed it for up to about eight steps at one k-point, with the channel's inner planes held, and lined up the two sides by the potentials at their atoms. The insulator's edges are medians over 6 cells of the glass alone, which PET-MAD quenched and r²SCAN relaxed. They are from PBE0 with 1/ε∞ of exact exchange, in one snapshot of PET-MAD's zero-point and 300 K vibrations. The channel's edges are HSE06's at r²SCAN's lattice, with the valence edge raised as spin–orbit coupling raises r²SCAN's. The code is our DFT code, but for the channel's lattice and spin–orbit shift and the glass's ε∞, which are VASP's.", "check_against_measurements": {"summary": "This method failed its check, against internal photoemission from one group on 12 channels and photoemission from seven groups on silicon. Between channels, a change in the insulator's conduction edge over the channel's valence edge was 0.68 eV off (root mean square), where 0.5 was allowed and predicting no change gives 0.70. A change of insulator was 0.69 eV off for electrons, against 0.64, and 0.87 for holes, against 0.92. Without silica, both were about twice as far off as predicting no change. Against internal photoemission, the conduction edges of insulators other than silica lay 0.5 eV too low on silicon, on average, and 0.5 eV too high on germanium. Barriers for holes were 0.7 eV too high on average, and Al₂O₃'s and HfO₂'s on silicon 0.9 to 2.3 eV too high. Nine of the alloy channels weren't compared, SiGe among them. The channel's gap, which the barrier for electrons subtracts, is unchecked, as are the density, the permittivity and the bonds.", "properties": {}}, "caveats": ["The potential feels no long-range field, and it sets where the ions near the interface end up, and so the interface's dipole. Melting eight pairs again in r²SCAN moved their mean barriers by up to 0.7 eV, and the standard errors leave that out.", "A stack has a gap if r²SCAN gives it over 0.3 eV at its one k-point. The others are averaged in, and the mean is unsound if they are the majority.", "By our own rule, a cell is partly crystallised if its cations' strongest Bragg peak is over half a perfect crystal's. Glassy ones have 0.15 to 0.4 of it, and some lie between.", "The hybrid's gaps of these glasses can miss those of real films by about 2 eV either way. Silica's is 9.9 eV against a measured 8.9 (Afanas'ev and Stesmans, 2000)."], "caution": "Some of these results are doubtful; see the notes after them.", "this_stack": {"electron_barrier_ev": 2.481, "hole_barrier_ev": 3.054, "r2scan_gap_at_one_k_point_ev": 0.376}, "mean_of_all_stacks": {"electron_barrier_ev": 2.338, "hole_barrier_ev": 3.195, "percent_with_a_gap": 90.0}, "partly_crystallised": false, "strongest_bragg_peak_of_the_cations": 0.236, "mean_atom_of_the_channel_faces": {"bonds_to_insulator_anions": 2.0, "bonds_to_insulator_cations": 0.062, "bonds_along_the_face": 0.0, "share_with_under_four_bonds": 0.062}, "largest_force_left_ev_angstrom": 0.551, "quench_ps": 13.8, "structure_from_learned_potential": {"lattice_angstrom": [[11.592, 0.0, 0.0], [0.0, 11.592, 0.0], [0.0, 0.0, 33.293]], "sites_fractional": [["Ge", 0.0396, 0.0436, 0.4367], ["Ge", 0.2655, 0.2381, 0.4299], ["Ge", 0.0294, 0.5208, 0.4427], ["Ge", 0.2129, 0.7517, 0.436], ["Ge", 0.4654, 0.9691, 0.4686], ["Ge", 0.7175, 0.2286, 0.4467], ["Ge", 0.4516, 0.4614, 0.4424], ["Ge", 0.7471, 0.7908, 0.436], ["Ge", 0.1293, 0.3752, 0.3942], ["Sn", 0.4109, 0.0823, 0.3973], ["Ge", 0.1146, 0.8841, 0.3898], ["Sn", 0.3719, 0.6319, 0.3965], ["Ge", 0.621, 0.3742, 0.3996], ["Sn", 0.8675, 0.1417, 0.3954], ["Ge", 0.6099, 0.8972, 0.3907], ["Sn", 0.87, 0.6294, 0.3973], ["Ge", 0.0054, 0.2586, 0.349], ["Ge", 0.251, 0.9956, 0.349], ["Ge", 0.9977, 0.7522, 0.3482], ["Ge", 0.248, 0.4999, 0.3492], ["Ge", 0.5076, 0.2492, 0.3517], ["Ge", 0.7506, 0.9995, 0.3482], ["Ge", 0.5051, 0.7552, 0.349], ["Ge", 0.742, 0.4965, 0.3515], ["Ge", 0.125, 0.125, 0.3061], ["Ge", 0.375, 0.375, 0.3061], ["Ge", 0.125, 0.625, 0.3061], ["Ge", 0.375, 0.875, 0.3061], ["Ge", 0.625, 0.125, 0.3061], ["Ge", 0.875, 0.375, 0.3061], ["Ge", 0.625, 0.625, 0.3061], ["Ge", 0.875, 0.875, 0.3061], ["Ge", 0.0041, 0.9959, 0.264], ["Ge", 0.2459, 0.2541, 0.264], ["Ge", 0.0041, 0.4959, 0.264], ["Ge", 0.2459, 0.7541, 0.264], ["Ge", 0.5041, 0.9959, 0.264], ["Ge", 0.7459, 0.2541, 0.264], ["Ge", 0.5041, 0.4959, 0.264], ["Ge", 0.7459, 0.7541, 0.264], ["Ge", 0.125, 0.375, 0.2191], ["Sn", 0.375, 0.125, 0.2191], ["Ge", 0.125, 0.875, 0.2191], ["Sn", 0.375, 0.625, 0.2191], ["Ge", 0.625, 0.375, 0.2191], ["Sn", 0.875, 0.125, 0.2191], ["Ge", 0.625, 0.875, 0.2191], ["Sn", 0.875, 0.625, 0.2191], ["Ge", 0.0041, 0.2541, 0.1741], ["Ge", 0.2459, 0.9959, 0.1741], ["Ge", 0.0041, 0.7541, 0.1741], ["Ge", 0.2459, 0.4959, 0.1741], ["Ge", 0.5041, 0.2541, 0.1741], ["Ge", 0.7459, 0.9959, 0.1741], ["Ge", 0.5041, 0.7541, 0.1741], ["Ge", 0.7459, 0.4959, 0.1741], ["Ge", 0.125, 0.125, 0.132], ["Ge", 0.375, 0.375, 0.132], ["Ge", 0.125, 0.625, 0.132], ["Ge", 0.375, 0.875, 0.132], ["Ge", 0.625, 0.125, 0.132], ["Ge", 0.875, 0.375, 0.132], ["Ge", 0.625, 0.625, 0.132], ["Ge", 0.875, 0.875, 0.132], ["Ge", 0.0071, 0.9944, 0.09], ["Ge", 0.2409, 0.257, 0.0893], ["Ge", 0.9994, 0.5037, 0.0892], ["Ge", 0.2418, 0.7564, 0.0885], ["Ge", 0.5023, 0.0021, 0.0876], ["Ge", 0.7396, 0.2611, 0.0892], ["Ge", 0.5006, 0.503, 0.0913], ["Ge", 0.7443, 0.7523, 0.087], ["Ge", 0.122, 0.3865, 0.0458], ["Sn", 0.3659, 0.1298, 0.0423], ["Ge", 0.1217, 0.8756, 0.042], ["Sn", 0.3849, 0.6384, 0.0452], ["Ge", 0.6221, 0.3937, 0.0456], ["Sn", 0.8807, 0.1338, 0.049], ["Ge", 0.6254, 0.8794, 0.0424], ["Sn", 0.8708, 0.6215, 0.0391], ["Ge", 0.0142, 0.2504, 0.0011], ["Ge", 0.264, 0.9759, 0.9974], ["Ge", 0.9785, 0.7771, 0.9949], ["Ge", 0.2707, 0.4871, 0.005], ["Ge", 0.486, 0.2868, 0.0038], ["Ge", 0.7734, 0.9877, 0.003], ["Ge", 0.4909, 0.7787, 0.9957], ["Ge", 0.7565, 0.474, 0.9915], ["Zr", 0.8574, 0.9646, 0.9126], ["O", 0.8238, 0.1203, 0.8849], ["O", 0.3828, 0.3916, 0.9816], ["O", 0.4883, 0.8204, 0.4707], ["O", 0.3308, 0.9392, 0.8636], ["Zr", 0.9756, 0.6002, 0.5407], ["O", 0.2521, 0.7749, 0.7948], ["O", 0.2077, 0.9585, 0.7484], ["Ta", 0.7876, 0.3257, 0.6745], ["O", 0.2598, 0.7535, 0.925], ["Ta", 0.6998, 0.5497, 0.7937], ["O", 0.1269, 0.0045, 0.8181], ["Zr", 0.2952, 0.3972, 0.9183], ["O", 0.9259, 0.7586, 0.8056], ["O", 0.8439, 0.5863, 0.7584], ["O", 0.6668, 0.2417, 0.8079], ["O", 0.7852, 0.2388, 0.7283], ["O", 0.9737, 0.0496, 0.7175], ["O", 0.357, 0.0202, 0.5007], ["O", 0.9305, 0.9711, 0.565], ["Ta", 0.1879, 0.7241, 0.6119], ["O", 0.997, 0.4933, 0.4936], ["Ta", 0.322, 0.1045, 0.7308], ["Zr", 0.1312, 0.6596, 0.9068], ["O", 0.5802, 0.874, 0.6288], ["O", 0.1207, 0.6385, 0.5688], ["O", 0.616, 0.2257, 0.8897], ["O", 0.487, 0.544, 0.4855], ["O", 0.9104, 0.9331, 0.8497], ["O", 0.1734, 0.1347, 0.8735], ["O", 0.7721, 0.8247, 0.8941], ["O", 0.6787, 0.4409, 0.843], ["O", 0.0216, 0.8305, 0.7444], ["O", 0.8628, 0.4042, 0.8023], ["O", 0.7156, 0.7343, 0.7795], ["Zr", 0.5563, 0.688, 0.5085], ["O", 0.217, 0.0114, 0.9491], ["O", 0.5469, 0.5982, 0.8013], ["Zr", 0.7484, 0.2245, 0.9308], ["O", 0.7261, 0.0726, 0.5892], ["O", 0.7334, 0.9386, 0.5273], ["O", 0.902, 0.2073, 0.5661], ["O", 0.4206, 0.1677, 0.8565], ["O", 0.2404, 0.2264, 0.7577], ["O", 0.2622, 0.4493, 0.7304], ["O", 0.4253, 0.9555, 0.7222], ["Ta", 0.4007, 0.6693, 0.8072], ["O", 0.8803, 0.8932, 0.9771], ["O", 0.6409, 0.5972, 0.556], ["O", 0.1728, 0.0979, 0.5587], ["O", 0.7414, 0.5394, 0.9436], ["Zr", 0.4703, 0.1463, 0.9162], ["O", 0.6722, 0.9131, 0.8218], ["O", 0.8175, 0.9418, 0.6448], ["O", 0.0386, 0.0585, 0.6316], ["O", 0.4189, 0.7172, 0.8601], ["O", 0.5214, 0.7428, 0.9464], ["Zr", 0.0037, 0.0896, 0.8507], ["O", 0.189, 0.608, 0.6496], ["O", 0.2173, 0.8396, 0.4783], ["O", 0.8425, 0.8972, 0.4565], ["O", 0.4903, 0.7935, 0.5522], ["Ta", 0.635, 0.0676, 0.542], ["O", 0.4512, 0.1928, 0.7194], ["O", 0.8023, 0.9093, 0.7524], ["O", 0.5672, 0.2252, 0.9638], ["O", 0.9342, 0.7526, 0.5175], ["O", 0.8126, 0.3443, 0.8899], ["Zr", 0.5992, 0.2588, 0.7439], ["Ta", 0.8093, 0.2822, 0.8335], ["Ta", 0.8147, 0.3059, 0.5369], ["O", 0.5033, 0.0232, 0.5676], ["O", 0.762, 0.6416, 0.8466], ["Ta", 0.7442, 0.5675, 0.5974], ["O", 0.6677, 0.2361, 0.5384], ["O", 0.3443, 0.7557, 0.611], ["O", 0.0208, 0.0333, 0.9107], ["Ta", 0.7165, 0.8166, 0.661], ["O", 0.1668, 0.125, 0.4567], ["O", 0.3621, 0.0569, 0.7876], ["Zr", 0.4034, 0.8259, 0.9087], ["O", 0.7937, 0.3312, 0.9779], ["O", 0.2469, 0.3266, 0.8367], ["O", 0.9838, 0.2646, 0.8509], ["O", 0.4678, 0.8169, 0.7818], ["O", 0.4838, 0.9843, 0.9212], ["O", 0.7011, 0.7125, 0.4788], ["O", 0.1305, 0.6327, 0.4533], ["O", 0.0996, 0.4198, 0.7912], ["O", 0.5816, 0.0544, 0.4865], ["O", 0.8777, 0.1425, 0.8043], ["Zr", 0.0938, 0.4022, 0.8544], ["Ta", 0.2812, 0.3747, 0.7821], ["O", 0.1158, 0.8532, 0.6374], ["O", 0.0179, 0.9928, 0.489], ["Zr", 0.6113, 0.9058, 0.7627], ["Ta", 0.1732, 0.001, 0.6024], ["Zr", 0.2212, 0.6053, 0.7102], ["O", 0.1006, 0.7542, 0.8592], ["O", 0.8442, 0.7467, 0.691], ["Ta", 0.1379, 0.1549, 0.9323], ["O", 0.6306, 0.8357, 0.7059], ["O", 0.9735, 0.2103, 0.9513], ["Ta", 0.3284, 0.8396, 0.7435], ["Ta", 0.7882, 0.8121, 0.837], ["O", 0.6469, 0.0747, 0.7502], ["O", 0.759, 0.4307, 0.6294], ["O", 0.9143, 0.4034, 0.6996], ["O", 0.3296, 0.9857, 0.6163], ["Zr", 0.8056, 0.5217, 0.8883], ["O", 0.4486, 0.3304, 0.788], ["O", 0.9758, 0.5279, 0.8825], ["O", 0.8409, 0.4605, 0.5534], ["O", 0.7465, 0.0533, 0.9546], ["O", 0.6311, 0.3238, 0.6876], ["Zr", 0.835, 0.0857, 0.7491], ["O", 0.2232, 0.0708, 0.6855], ["O", 0.1801, 0.8781, 0.5637], ["O", 0.353, 0.3467, 0.457], ["O", 0.8397, 0.1955, 0.6468], ["O", 0.3631, 0.6696, 0.7406], ["O", 0.2194, 0.5234, 0.9573], ["O", 0.0649, 0.5997, 0.7338], ["O", 0.6862, 0.6704, 0.6366], ["Zr", 0.0921, 0.835, 0.8077], ["Ta", 0.4532, 0.882, 0.5965], ["O", 0.1361, 0.3205, 0.9123], ["Zr", 0.101, 0.948, 0.6986], ["O", 0.154, 0.1861, 0.9916], ["Ta", 0.8726, 0.7573, 0.7471], ["Zr", 0.9714, 0.4673, 0.7515], ["Ta", 0.8887, 0.9046, 0.5138], ["O", 0.3148, 0.2143, 0.9322], ["O", 0.8799, 0.6478, 0.5901], ["Zr", 0.5267, 0.3226, 0.8438], ["O", 0.3194, 0.5306, 0.8056], ["Ta", 0.2942, 0.0692, 0.8381], ["O", 0.4452, 0.3967, 0.8888], ["O", 0.8323, 0.2925, 0.4814], ["O", 0.209, 0.5161, 0.8816], ["O", 0.2263, 0.7915, 0.7012], ["O", 0.3729, 0.8736, 0.9841], ["O", 0.6553, 0.4344, 0.7596], ["Ta", 0.8778, 0.0652, 0.6117], ["O", 0.0166, 0.7202, 0.9488], ["Zr", 0.1972, 0.9832, 0.5111]]}, "structure_after_r2scan": {"lattice_angstrom": [[11.592, 0.0, 0.0], [0.0, 11.592, 0.0], [0.0, 0.0, 33.293]], "sites_fractional": [["Ge", 0.0465, 0.049, 0.4373], ["Ge", 0.2625, 0.2436, 0.4273], ["Ge", 0.0287, 0.5174, 0.4397], ["Ge", 0.2156, 0.7521, 0.4374], ["Ge", 0.4569, 0.9583, 0.4683], ["Ge", 0.7168, 0.2226, 0.4499], ["Ge", 0.4581, 0.4565, 0.4392], ["Ge", 0.7483, 0.7898, 0.4353], ["Ge", 0.1271, 0.3761, 0.3902], ["Sn", 0.4105, 0.0813, 0.3973], ["Ge", 0.1206, 0.8875, 0.3916], ["Sn", 0.3738, 0.6322, 0.3982], ["Ge", 0.6276, 0.367, 0.3993], ["Sn", 0.868, 0.1409, 0.3978], ["Ge", 0.6159, 0.892, 0.3884], ["Sn", 0.8685, 0.6285, 0.3949], ["Ge", 0.0017, 0.2537, 0.3484], ["Ge", 0.2517, 0.9963, 0.3484], ["Ge", 0.0011, 0.7561, 0.349], ["Ge", 0.2499, 0.504, 0.3488], ["Ge", 0.5094, 0.2495, 0.3515], ["Ge", 0.7536, 0.0023, 0.3482], ["Ge", 0.5038, 0.7531, 0.3487], ["Ge", 0.7388, 0.4936, 0.3503], ["Ge", 0.125, 0.125, 0.3061], ["Ge", 0.375, 0.375, 0.3061], ["Ge", 0.125, 0.625, 0.3061], ["Ge", 0.375, 0.875, 0.3061], ["Ge", 0.625, 0.125, 0.3061], ["Ge", 0.875, 0.375, 0.3061], ["Ge", 0.625, 0.625, 0.3061], ["Ge", 0.875, 0.875, 0.3061], ["Ge", 0.0041, 0.9959, 0.264], ["Ge", 0.2459, 0.2541, 0.264], ["Ge", 0.0041, 0.4959, 0.264], ["Ge", 0.2459, 0.7541, 0.264], ["Ge", 0.5041, 0.9959, 0.264], ["Ge", 0.7459, 0.2541, 0.264], ["Ge", 0.5041, 0.4959, 0.264], ["Ge", 0.7459, 0.7541, 0.264], ["Ge", 0.125, 0.375, 0.2191], ["Sn", 0.375, 0.125, 0.2191], ["Ge", 0.125, 0.875, 0.2191], ["Sn", 0.375, 0.625, 0.2191], ["Ge", 0.625, 0.375, 0.2191], ["Sn", 0.875, 0.125, 0.2191], ["Ge", 0.625, 0.875, 0.2191], ["Sn", 0.875, 0.625, 0.2191], ["Ge", 0.0041, 0.2541, 0.1741], ["Ge", 0.2459, 0.9959, 0.1741], ["Ge", 0.0041, 0.7541, 0.1741], ["Ge", 0.2459, 0.4959, 0.1741], ["Ge", 0.5041, 0.2541, 0.1741], ["Ge", 0.7459, 0.9959, 0.1741], ["Ge", 0.5041, 0.7541, 0.1741], ["Ge", 0.7459, 0.4959, 0.1741], ["Ge", 0.125, 0.125, 0.132], ["Ge", 0.375, 0.375, 0.132], ["Ge", 0.125, 0.625, 0.132], ["Ge", 0.375, 0.875, 0.132], ["Ge", 0.625, 0.125, 0.132], ["Ge", 0.875, 0.375, 0.132], ["Ge", 0.625, 0.625, 0.132], ["Ge", 0.875, 0.875, 0.132], ["Ge", 0.005, 0.9948, 0.0905], ["Ge", 0.241, 0.2549, 0.0896], ["Ge", 0.0003, 0.5024, 0.0894], ["Ge", 0.2433, 0.7541, 0.0889], ["Ge", 0.5038, 0.9996, 0.0877], ["Ge", 0.7402, 0.2589, 0.0895], ["Ge", 0.5014, 0.5018, 0.0908], ["Ge", 0.7458, 0.747, 0.087], ["Ge", 0.1207, 0.3814, 0.046], ["Sn", 0.3637, 0.1248, 0.0428], ["Ge", 0.1189, 0.8718, 0.0436], ["Sn", 0.3843, 0.6355, 0.0437], ["Ge", 0.6179, 0.3845, 0.0454], ["Sn", 0.8767, 0.1297, 0.0477], ["Ge", 0.624, 0.8708, 0.0424], ["Sn", 0.8678, 0.6121, 0.0379], ["Ge", 0.014, 0.2426, 0.0017], ["Ge", 0.2603, 0.9709, 0.0004], ["Ge", 0.9808, 0.768, 0.9966], ["Ge", 0.2687, 0.4814, 0.006], ["Ge", 0.4831, 0.2764, 0.0037], ["Ge", 0.7731, 0.977, 0.0042], ["Ge", 0.4878, 0.777, 0.994], ["Ge", 0.7513, 0.4593, 0.9918], ["Zr", 0.8534, 0.9456, 0.914], ["O", 0.8172, 0.0978, 0.8858], ["O", 0.3788, 0.3824, 0.9822], ["O", 0.4835, 0.81, 0.4689], ["O", 0.3253, 0.9405, 0.8599], ["Zr", 0.9795, 0.592, 0.5401], ["O", 0.246, 0.7696, 0.7943], ["O", 0.2046, 0.9583, 0.7438], ["Ta", 0.7902, 0.3074, 0.6741], ["O", 0.2688, 0.7463, 0.9254], ["Ta", 0.6986, 0.5267, 0.792], ["O", 0.1194, 0.9987, 0.8164], ["Zr", 0.2934, 0.3826, 0.921], ["O", 0.9309, 0.7261, 0.8073], ["O", 0.8423, 0.5573, 0.7578], ["O", 0.6573, 0.2239, 0.8066], ["O", 0.7787, 0.2103, 0.7264], ["O", 0.9617, 0.0338, 0.7157], ["O", 0.3446, 0.0056, 0.4998], ["O", 0.9366, 0.9581, 0.5622], ["Ta", 0.1935, 0.7148, 0.6109], ["O", 0.0009, 0.4938, 0.4908], ["Ta", 0.3196, 0.0907, 0.7242], ["Zr", 0.1418, 0.6477, 0.9105], ["O", 0.5946, 0.8456, 0.6247], ["O", 0.1259, 0.6311, 0.5675], ["O", 0.6108, 0.2137, 0.8889], ["O", 0.495, 0.5344, 0.4834], ["O", 0.9146, 0.9129, 0.8471], ["O", 0.1652, 0.1154, 0.8765], ["O", 0.7834, 0.7996, 0.8931], ["O", 0.671, 0.423, 0.8425], ["O", 0.022, 0.8285, 0.7494], ["O", 0.8538, 0.3869, 0.8025], ["O", 0.7192, 0.7061, 0.776], ["Zr", 0.5585, 0.6772, 0.5074], ["O", 0.2089, 0.9984, 0.9519], ["O", 0.5421, 0.5783, 0.7992], ["Zr", 0.7399, 0.2084, 0.9307], ["O", 0.7284, 0.0509, 0.5878], ["O", 0.7396, 0.9334, 0.5229], ["O", 0.9069, 0.1902, 0.5667], ["O", 0.4184, 0.1573, 0.8548], ["O", 0.2417, 0.2274, 0.7421], ["O", 0.1787, 0.4406, 0.7331], ["O", 0.4141, 0.9382, 0.7188], ["Ta", 0.3955, 0.648, 0.8028], ["O", 0.8785, 0.8809, 0.9781], ["O", 0.6481, 0.5898, 0.556], ["O", 0.1894, 0.0808, 0.5674], ["O", 0.7296, 0.525, 0.9441], ["Zr", 0.4651, 0.1337, 0.9146], ["O", 0.6629, 0.8764, 0.8241], ["O", 0.8256, 0.9224, 0.6417], ["O", 0.0369, 0.0413, 0.6324], ["O", 0.4101, 0.7033, 0.8551], ["O", 0.5145, 0.7423, 0.9443], ["Zr", 0.9972, 0.0757, 0.8522], ["O", 0.177, 0.6003, 0.65], ["O", 0.2055, 0.8185, 0.4845], ["O", 0.8518, 0.8921, 0.4531], ["O", 0.4793, 0.7727, 0.5497], ["Ta", 0.6362, 0.0541, 0.5411], ["O", 0.4569, 0.1692, 0.7155], ["O", 0.8087, 0.8844, 0.7606], ["O", 0.5612, 0.2143, 0.9628], ["O", 0.9377, 0.7442, 0.5157], ["O", 0.8039, 0.328, 0.8897], ["Zr", 0.6025, 0.2368, 0.7409], ["Ta", 0.8003, 0.267, 0.833], ["Ta", 0.8194, 0.292, 0.5385], ["O", 0.507, 0.9994, 0.5662], ["O", 0.7574, 0.6208, 0.8448], ["Ta", 0.7517, 0.5523, 0.5966], ["O", 0.6721, 0.2229, 0.5398], ["O", 0.3521, 0.7316, 0.6138], ["O", 0.0139, 0.0145, 0.9121], ["Ta", 0.7269, 0.7999, 0.6598], ["O", 0.1642, 0.1437, 0.454], ["O", 0.3472, 0.062, 0.7831], ["Zr", 0.4041, 0.8187, 0.9022], ["O", 0.7892, 0.3179, 0.9762], ["O", 0.2254, 0.2646, 0.8254], ["O", 0.9737, 0.2486, 0.8532], ["O", 0.4634, 0.7941, 0.7769], ["O", 0.4838, 0.972, 0.9181], ["O", 0.7023, 0.7126, 0.4779], ["O", 0.1383, 0.6214, 0.4438], ["O", 0.0892, 0.4133, 0.7995], ["O", 0.5719, 0.0415, 0.4869], ["O", 0.8714, 0.1291, 0.8053], ["Zr", 0.0763, 0.3907, 0.8603], ["Ta", 0.2611, 0.3533, 0.7804], ["O", 0.1226, 0.8427, 0.639], ["O", 0.0284, 0.9905, 0.4892], ["Zr", 0.6178, 0.8765, 0.7631], ["Ta", 0.1923, 0.9939, 0.6137], ["Zr", 0.196, 0.5999, 0.7101], ["O", 0.1036, 0.7374, 0.8623], ["O", 0.8549, 0.7403, 0.6927], ["Ta", 0.1323, 0.1381, 0.9339], ["O", 0.6405, 0.8267, 0.7042], ["O", 0.973, 0.1965, 0.9519], ["Ta", 0.3186, 0.8275, 0.7429], ["Ta", 0.7918, 0.789, 0.8359], ["O", 0.6467, 0.0456, 0.7519], ["O", 0.7679, 0.4131, 0.6286], ["O", 0.9136, 0.3807, 0.7025], ["O", 0.3529, 0.963, 0.6217], ["Zr", 0.7921, 0.5044, 0.8889], ["O", 0.4299, 0.3187, 0.7868], ["O", 0.9632, 0.5076, 0.8846], ["O", 0.8485, 0.449, 0.5531], ["O", 0.7421, 0.0367, 0.9552], ["O", 0.6324, 0.309, 0.6861], ["Zr", 0.8303, 0.0601, 0.7515], ["O", 0.2201, 0.0485, 0.676], ["O", 0.2008, 0.8649, 0.571], ["O", 0.3513, 0.3479, 0.4537], ["O", 0.8394, 0.1792, 0.6452], ["O", 0.3456, 0.6519, 0.7388], ["O", 0.2168, 0.5155, 0.9576], ["O", 0.0331, 0.6138, 0.7342], ["O", 0.7009, 0.6477, 0.6392], ["Zr", 0.0846, 0.8237, 0.8122], ["Ta", 0.4602, 0.8587, 0.5964], ["O", 0.1357, 0.307, 0.9127], ["Zr", 0.0874, 0.9309, 0.6993], ["O", 0.154, 0.1817, 0.992], ["Ta", 0.8852, 0.7264, 0.7481], ["Zr", 0.9854, 0.4524, 0.7512], ["Ta", 0.8948, 0.897, 0.5109], ["O", 0.3121, 0.2007, 0.9327], ["O", 0.8839, 0.6391, 0.5892], ["Zr", 0.5178, 0.3076, 0.8403], ["O", 0.3096, 0.5094, 0.8008], ["Ta", 0.2826, 0.0735, 0.8345], ["O", 0.4315, 0.379, 0.8857], ["O", 0.8403, 0.2798, 0.4837], ["O", 0.2062, 0.4962, 0.8815], ["O", 0.2072, 0.779, 0.7037], ["O", 0.3739, 0.8768, 0.9875], ["O", 0.6486, 0.4114, 0.7588], ["Ta", 0.883, 0.051, 0.6094], ["O", 0.0263, 0.7117, 0.9511], ["Zr", 0.1949, 0.9606, 0.5193]]}, "definitions": "The barrier for holes is the channel's valence edge less the insulator's, and that for electrons is the insulator's conduction edge less the channel's. By our own rule, the glass's valence edge passes over one filled level for every 20 anions, which in oxides usually puts it 0.2 to 0.7 eV under the highest, and with nitrogen can put it further. Its conduction edge passes over up to as many empty levels that are spread over fewer than ten atoms.", "notes_on_the_results": {"caveats": ["The channel has next to no gap in this calculation, and any that the real one has would lower the barrier for electrons."]}, "run_times": ["r²SCAN and HSE06 on the channel's crystal in our DFT code (8 atoms): 55 s on 16 vCPUs (Intel Xeon).", "melt, quench and vibrations of the glass with PET-MAD, 6 runs (104 atoms): 978 to 2,252 s each on 4 vCPUs (AMD EPYC, Intel Xeon).", "r²SCAN relaxation of the glass in our DFT code, 6 runs (104 atoms): 138 to 628 s each on 16 vCPUs (AMD EPYC, Intel Xeon).", "levels of the glass in our DFT code, once with HSE06 and twice with dielectric-dependent PBE0, 6 runs (104 atoms): 210 to 450 s each on 16 vCPUs (AMD EPYC).", "melt and quench of the insulator on the channel with PET-MAD, 10 runs (234 atoms): 643 to 1,625 s each on 16 vCPUs (AMD EPYC, Intel Xeon).", "r²SCAN relaxation of the stack in our DFT code, 10 runs (234 atoms): 294 to 571 s each on 16 vCPUs (AMD EPYC, Intel Xeon)."]}